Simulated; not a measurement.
{"formula": "Na2PbMnBr6", "space_group": "R3", "property": "refractive index and optical absorption", "method": {"name": "r²SCAN+U+rVV10 by independent particles, moved to HSE06's gap, without excitons, local fields, phonons or spin–orbit coupling", "program": "dft", "known_error": "We have no test on magnets, and in our tests on 54 other crystals with direct gaps over 1.2 eV, it missed the refractive index measured below the gap by 3% on average."}, "notes": ["In a magnet one shift for all transitions is crude, and those within an ion's own shell, which colour many such crystals, are missing. If p, d or f levels of Pb form a band edge, spin–orbit coupling mixes them, which can brighten a weak or forbidden transition, though not one that parity forbids.", "Spin–orbit coupling, which is left out, narrows the band gap by an estimated 0.66 eV, and may move the onsets by as much.", "The onsets share the error of HSE06's gap. In our tests on 44 magnetic insulators of 3d metals, HSE06 missed the measured gap, mostly an edge of absorption, by 0.7 eV on average, and was usually too wide.", "The remaining notes are on the crystal's structure and ground state.", "In our tests on five chlorides and bromides, the gap in r²SCAN with a U was up to 1.5 eV too narrow.", "With spin–orbit coupling a gap in r²SCAN+U+rVV10 is usually too narrow, so it needn't be nearer the real one than the gap without.", "r²SCAN+U+rVV10 can choose the wrong magnetic order, or give one to a crystal that really has none."], "caution": "Some of these results are doubtful; see the notes after them.", "structure": {"cell": {"a": 7.235, "c": 19.61}, "sites": [["Na", "3a", 0, 0, 0], ["Na", "3a", 0, 0, 0.4922], ["Pb", "3a", 0, 0, 0.1925], ["Mn", "3a", 0, 0, 0.6876], ["Br", "9b", 0.0085, 0.3611, 0.4253], ["Br", "9b", 0.0362, 0.6625, 0.2663]], "relaxed_in": "r²SCAN+U+rVV10 (U = 1.7 eV on Mn)", "starting_structure": "a calculated one from the Alexandria database"}, "values": {"refractive_index_at_long_wavelengths": 1.96, "electronic_permittivity": 3.83, "refractive_index_at_589_nm": 2.03, "refractive_index_at_589_nm_by_polarisation": {"across c": 2.03, "along c": 2.02}, "birefringence_at_long_wavelengths": 0.005, "birefringence_at_589_nm": 0.003, "abbe_number": 19, "onset_of_direct_absorption_at_1_per_μm_eV": 4.33, "onset_above_band_gap_eV": 0.13, "onset_of_direct_absorption_at_10_per_μm_eV": 4.53, "direct_absorption_at_589_nm_per_μm": 0, "efficiency_of_an_ideal_solar_cell_0.5_μm_thick_by_direct_absorption_percent": 0.0}, "ground_state": {"method": "r²SCAN+U+rVV10", "program": "dft", "energy_above_hull_meV_per_atom": 39, "magnetic_order": "antiferromagnetic"}, "notes_on_the_results": {"notes": ["Every transition is moved up by 0.51 eV, which makes the least direct gap 4.27 eV, as in HSE06. The band gap in HSE06 is 4.20 eV, and without phonons nothing is absorbed between the two.", "The transition across r²SCAN+U+rVV10's least direct gap is forbidden or nearly so: its Kane energy 2|p|²/m is under 0.01 eV. The first transition at that point whose mean Kane energy is 1 eV or more lies 0.39 eV higher.", "The polarisations' onsets lie close together: their spread, from where one reaches 1 per μm to where all do, is 0.03 eV.", "Up to 11 eV, the mean ε₂, smoothed by 0.1 eV, has peaks of 5.8 at 5.3 eV and 4.6 at 9.7 eV.", "The order of its spins splits polarisations that the given structure makes alike, so the spread of the onsets is unsure, and the birefringence may owe something to that order.", "The remaining notes are on the crystal's structure and ground state.", "The spins lie 7.2 Å or more apart and hardly couple, so they would be paramagnetic at all but the lowest temperatures."]}, "run_times": {"this_property": ["HSE06 single point with band energies (20 atoms, 12 k-points, bands at 7 k-points, spin-polarised): 3.8 min on 16 vCPUs (Intel Xeon).", "r²SCAN+U+rVV10 single point with independent-particle optics (20 atoms, 100 k-points, 203 bands, k·p interpolation between the k-points, spin-polarised): 4.8 min on 16 vCPUs (Intel Xeon).", "r²SCAN+U+rVV10 single point with independent-particle optics (20 atoms, 100 k-points, 1 k-point for the optics, 61 empty bands, spin-polarised): 2.3 min on 16 vCPUs (Intel Xeon).", "Together these used 2.9 vCPU-hours."]}}